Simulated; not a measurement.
{"property": "core-level binding energies and their shifts (XPS)", "surface": "bare β-Si₃N₄(0001)", "species": "B2H6 (diborane), after a reaction on the surface. It is split into B2H5 (bonded to the surface's N and Si) and H (bonded to the surface's Si). Within the adsorbate 2 B–H bonds opened.", "structure_from": "r²SCAN+rVV10 in our DFT code relaxed it, after a search with a learned potential. That search was for the whole adsorbate and met this product on the way, so other products may lie lower, and the barrier to it wasn't calculated. In that functional it lies at -4.10 eV from the clean slab and the free adsorbate.", "series": ["Core levels of the products of the adsorption of B2H6 on β-Si₃N₄(0001), changing how the surface is ended"], "slab": "The slab was cut from the bulk crystal, with five atomic planes. Its lowest layers are held at the bulk's places, and their cut bonds are capped with H. Its top was annealed with the learned potential PET-MAD-S 1.6, and r²SCAN+rVV10 then chose among several forms. Here its cell has 45 Si, 60 N, 24 H and 2 B in all, on 1.50 nm², which makes 0.67 of the added species per nm². This is the cleaved face, whose threefold Si and twofold N atoms have states in the gap. The crystal's own narrow channels run straight through the slab, to its held back. The clean face is metastable, as a rearranged form of a slab of 123 atoms lies about 1.5 eV lower in r²SCAN+rVV10.", "definition": "A binding energy is the energy that takes one electron out of that atom's core shell, with the other electrons relaxed and the nuclei held, as in the main line of an X-ray photoelectron spectrum (XPS). It counts from the clean face's vacuum level, with the substrate's own lines held where they are on the clean face, as spectra are aligned in practice. A measured spectrum counts from the sample's Fermi level, and so lies several eV lower, so it's the distances between the lines here, the substrate's included, that compare with one. A shift is this line less the other, so that a positive one is a higher binding energy. Its initial-state part is the change in the depth of the shell's Kohn–Sham level without a hole, and its final-state part is the rest, which is negative where the hole is better screened. Satellites, multiplets and vibrations are left out.", "method": "Plane-wave PAW DFT in VASP 6.6.1, in r²SCAN, HSE06 and PBEsol, all on that one structure, with a cutoff of 450 eV, real-space projectors, Gaussian smearing of 0.05 eV, the Γ point, and the Coulomb kernel cut off across the vacuum. The PAW files are Si_GW, N_GW, H and B. Each energy is the difference of two self-consistent total energies, with and without the hole (ΔSCF). The hole is spherical and has no spin, and the rest of the core is frozen. The runs have no spin. The electron leaves the slab. Our own classical correction turns the thin slab, with a hole in every cell, into a thick solid with one hole. It treats the hole as a charge in a layered dielectric (after Komsa and Pasquarello, Phys. Rev. Lett. 110, 095505, 2013), whose permittivity is the slab's own answer to a field in r²SCAN. With a hole the bands' fillings are held, with few or no empty bands, so VASP's warnings of too few bands and of their order are expected. The energy is minimised until a step gains under 3 meV, or for at most 16 steps (twice, if those still gain over 30), in PBEsol from the ground state's orbitals, and then in each other functional from the last one's. That aims at the state which grows out of the ground state, though where the hole pulls an empty level down, electrons can drift into it. Charges are Bader's, from critic2, and count the hole's own. They're only a rough guide to a shift, since a hole makes its atom's basin swell, and the border between two atoms of one element moves easily. So a species' gain of Bader electrons overstates what the hole draws from the slab, most of all where its atom is bonded to the surface. A bond here is a distance within about 0.4 Å of the sum of two covalent radii.", "scale": "The calculation gives only differences, so each functional is made to match one measured line of each element, which no shift depends on: B 1s at 199.98 eV in BCl3 gas (as given by Beach, 1985); N 1s at 405.52 eV in NH3 gas (as given by Jana and Herbert, 2023); Si 2p3/2 at 107.1 eV in SiH4 gas (our estimate from the 107.3 eV that Ozaki et al., 2016 give for Si 2p, which we take for the doublet's centre).", "known_errors": "Our lab check was on OH, water and small molecules on oxides, half of them on TiO₂. r²SCAN missed 14 measured shifts between two lines of one element in one sample by 0.30 eV on average, or 11% of their mean size (HSE06 by 0.31 eV and PBEsol by 0.29 eV), and by 1.1 at most, and had the right sign in 14 of the 14 of 0.2 eV or more. It missed 4 distances between lines of unlike elements by 0.34 eV on average, or 0.16% (HSE06 by 0.26 eV and PBEsol by 0.53 eV), and by 0.5 at most. That met our own marks. It had no case like this one, with such a species on this sort of substrate, so these values' errors may be larger. On the molecules by which we chose the PAW files, r²SCAN's shifts differed on average from those of all-electron PySCF, whose whole core relaxes, by 0.10 eV for B (3%; 5 molecules; 0.12 eV in the final-state part alone), 0.04 eV for N (1%; 8 molecules; 0.02 eV in the final-state part alone) and 0.18 eV for Si (7%; 6 molecules; 0.11 eV in the final-state part alone). In tests on a few insulators and semiconductors, a line moved by 0.03 eV on average and 0.16 at most with the holes twice as far apart, at the same coverage (21 holes, in PBEsol); by 0.03 eV on average and 0.10 at most with a thicker slab (9 holes, in PBEsol); by 0.01 eV on average and 0.08 at most with a finer k-mesh (15 holes, in PBEsol); by 0.03 eV on average and 0.13 at most with a cutoff of 600 eV and exact projectors (9 holes, in r²SCAN). Between our thin slabs of one compound, the distance of the substrate's own lines from each other varies by up to about 0.4 eV (0.7 in SrTiO₃). No shift of a surface species from a free molecule was checked against measurements, and such a one also has the error of the face's vacuum level. The lines are for this coverage, and include the field of the species in the other cells. In three PBEsol tests outside metals, a quarter of the coverage moved a line by 0.14 to 0.37 eV, or 14 to 27% of the species' change to the vacuum level. A line also depends on its structure: bonds 0.02 Å shorter moved one molecule's Hf 4f by 0.22 eV.", "substrate": {"about": "Its own lines are of a hole on one atom near the clean slab's middle, which is only 3 Å under its outermost atoms, moved by their initial-state shifts to the mean of that element's atoms there.", "binding_energy_eV": {"Si 2p3/2": {"r²SCAN": 106.81, "HSE06": 106.81, "PBEsol": 106.73}, "N 1s": {"r²SCAN": 402.64, "HSE06": 402.66, "PBEsol": 402.81}}, "standard_deviation_of_those_atoms'_levels_in_r²SCAN_eV": {"Si": 0.15, "N": 0.25}, "electronic_permittivity_in_the_slab's_middle_in_r²SCAN": 4.2, "change_of_the_vacuum_level_from_the_clean_face's_in_r²SCAN_eV": -0.21}, "lines": [{"line": "B 1s", "atom": "B1", "which_is": "B in B2H5, bonded to 3 H and B, and to N of the surface", "atoms_like_it_with_itself": 1, "bond_lengths_ang": {"H": [1.18, 1.2, 1.36], "B": [1.85], "surface N": [1.59]}, "height_over_the_clean_face's_outermost_heavy_atom_ang": 1.1, "binding_energy_eV": {"r²SCAN": 195.61, "HSE06": 195.47, "PBEsol": 195.77}, "shifts": [{"from": "free B2H6's B bonded to 4 H and B", "eV": {"r²SCAN": -1.19, "HSE06": -1.17, "PBEsol": -1.24}, "initial-state_part_in_r²SCAN_eV": 0.59, "final-state_part_in_r²SCAN_eV": -1.78}], "in_r²SCAN": {"bader_charge_without_and_with_the_hole_e": [1.86, 0.17], "species'_gain_of_bader_electrons_with_the_hole": 0.65, "correction_for_the_hole's_images_already_included_eV": 1.99}}, {"line": "B 1s", "atom": "B2", "which_is": "B in B2H5, bonded to 3 H and B, and to N of the surface", "atoms_like_it_with_itself": 1, "bond_lengths_ang": {"H": [1.18, 1.29, 1.31], "B": [1.85], "surface N": [1.54]}, "height_over_the_clean_face's_outermost_heavy_atom_ang": 0.9, "binding_energy_eV": {"r²SCAN": 196.6, "HSE06": 196.5, "PBEsol": 196.71}, "shifts": [{"from": "free B2H6's B bonded to 4 H and B", "eV": {"r²SCAN": -0.2, "HSE06": -0.15, "PBEsol": -0.3}, "initial-state_part_in_r²SCAN_eV": 1.9, "final-state_part_in_r²SCAN_eV": -2.1}], "in_r²SCAN": {"bader_charge_without_and_with_the_hole_e": [1.89, 0.27], "species'_gain_of_bader_electrons_with_the_hole": 0.73, "correction_for_the_hole's_images_already_included_eV": 1.97}}, {"line": "N 1s", "atom": "N3", "which_is": "surface N bonded to 2 Si, and to 2 B of the species", "atoms_like_it_with_itself": 1, "bond_lengths_ang": {"Si": [1.83, 1.83], "species B": [1.54, 1.59]}, "height_over_the_clean_face's_outermost_heavy_atom_ang": -0.1, "binding_energy_eV": {"r²SCAN": 404.82, "HSE06": 404.87, "PBEsol": 404.93}, "shifts": [{"from": "the substrate's own line", "eV": {"r²SCAN": 2.19, "HSE06": 2.21, "PBEsol": 2.11}, "initial-state_part_in_r²SCAN_eV": 1.96, "final-state_part_in_r²SCAN_eV": 0.23}], "in_r²SCAN": {"bader_charge_without_and_with_the_hole_e": [-2.3, -1.75], "correction_for_the_hole's_images_already_included_eV": 1.9}}, {"line": "Si 2p3/2", "atom": "Si4", "which_is": "surface Si bonded to 3 N and H", "atoms_like_it_with_itself": 2, "bond_lengths_ang": {"N": [1.61, 1.73, 1.77], "H": [1.67]}, "height_over_the_clean_face's_outermost_heavy_atom_ang": -0.4, "binding_energy_eV": {"r²SCAN": 107.12, "HSE06": 107.21, "PBEsol": 107.04}, "shifts": [{"from": "the substrate's own line", "eV": {"r²SCAN": 0.32, "HSE06": 0.4, "PBEsol": 0.31}, "initial-state_part_in_r²SCAN_eV": 0.35, "final-state_part_in_r²SCAN_eV": -0.03}], "in_r²SCAN": {"bader_charge_without_and_with_the_hole_e": [2.97, 2.75], "range_of_the_like_atoms'_initial-state_shifts_from_this_one_eV": [0.0, 0.14], "correction_for_the_hole's_images_already_included_eV": 1.83}}], "agreement_of_the_functionals": {"shifts_whose_sign_they_agree_on": 4, "shifts_whose_sign_they_disagree_on": 0, "their_mean_span": "0.10 eV, or 11% of the shifts' mean size"}, "clean_face's_top_atoms'_binding_energies_in_r²SCAN_eV": ["N bonded to 3 Si, 0.0 Å deep: 404.16", "Si bonded to 3 N, 0.5 Å deep: 107.24", "N bonded to 2 Si, 0.2 Å deep: 401.74", "Si bonded to 4 N, 1.6 Å deep: 106.64", "N bonded to 3 Si, 1.7 Å deep: 402.12", "N bonded to 3 Si, 1.7 Å deep: 402.98"], "structure": {"about": "In Å, with z along the outward normal. The atoms with lines are numbered, and the rest of the species and the slab's nearest atoms follow.", "cell_ang": [[13.158, 0.0, 0.0], [-6.579, 11.395, 0.0], [0.0, 0.0, 20.0]], "atoms": ["B1 0.00 0.00 0.00", "B2 1.66 0.79 -0.15", "N3 0.56 0.84 -1.23", "Si4 3.69 -0.07 -1.44", "H -0.86 0.55 0.62", "H 1.04 0.22 0.85", "H 2.16 1.77 0.28", "H 0.00 -1.18 -0.12", "H 2.49 -0.19 -0.29", "N 4.58 1.27 -1.33", "N 2.65 -0.21 -2.81", "N 4.59 -1.55 -1.09", "Si 0.93 -0.05 -2.79", "Si -0.21 2.49 -1.27", "H 0.24 3.20 -0.07", "N 0.22 -1.59 -2.75", "N -1.96 2.21 -1.14", "N -1.98 -2.56 -1.31", "Si 5.11 2.02 -2.71", "Si 3.60 -0.17 -4.26", "N 0.25 3.20 -2.76", "Si 3.76 -3.00 -1.55", "Si -2.82 0.80 -1.57", "N 0.48 0.84 -4.22", "Si 6.26 -1.59 -1.56", "N 2.18 -2.99 -1.30", "Si -1.50 -1.77 -2.72", "N 4.59 1.24 -4.24", "N -2.09 -0.12 -2.80", "N 2.21 4.65 -1.32", "N 4.61 -1.58 -4.22", "N 6.74 -0.54 -2.81", "Si 1.26 -2.99 -2.71"]}, "run_times": ["the ground state of a slab in VASP, in PBEsol and then r²SCAN and then HSE06, with its answer to a field (131 atoms): 963 s on 16 vCPUs (AMD EPYC).", "a core hole of a slab in VASP, in PBEsol and then r²SCAN and then HSE06, 4 runs (131 atoms): 587 to 776 s each on 16 vCPUs (AMD EPYC)."]}